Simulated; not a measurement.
{"formula": "BaSr2(AsO4)2", "space_group": "R-3m", "property": "phonon spectrum", "method": {"name": "harmonic phonons by finite displacements in r²SCAN", "program": "Our DFT code for the forces and phonopy 4.13 for the interpolation, with our own scripts for the force constants and sums", "known_error": "In our tests of r²SCAN, 11 of 136 crystals with a measured structure had an imaginary mode, and in 7 crystals whose lowest mode was at 20i to 73i cm⁻¹, VASP's lay within 9 cm⁻¹ of it."}, "notes": ["The force constants are from frozen waves at 4 distinct wavevectors, on a superlattice that is at least 11 Å across.", "The LO–TO splitting is from Born charges and ε∞ found by perturbation theory in our DFT code with r²SCAN.", "The optical frequencies at Γ are without the shift of the longitudinal modes.", "The zone's boundary is listed only where a wave doubles the cell.", "The dispersion's lines are in the reciprocal axes of the conventional cell, and run from Γ up to the wave that doubles the primitive cell. A point with * is interpolated, which is least sure for the lowest branches, and can make a real mode imaginary. At ζ = 0 the longitudinal modes have their shift for that direction.", "A negative frequency is an imaginary one.", "Wavevectors q are in the reciprocal axes of the conventional cell.", "The remaining notes are on the crystal's structure and ground state.", "The gap in r²SCAN is typically 20 to 30% too narrow, by our tests."], "caution": "Some of these results are doubtful; see the notes after them.", "values": {"has_imaginary_modes": true, "most_imaginary_frequency_cm-1": -91, "most_imaginary_at": "q = (0, 0, 3/2)", "highest_frequency_cm-1": 886, "optical_frequencies_at_gamma_cm-1": [-89, 70, 70, 81, 96, 96, 110, 110, 126, 130, 130, 163, 173, 188, 189, 189, 215, 215, 321, 321, 359, 359, 379, 379, 382, 393, 393, 491, 793, 793, 797, 797, 813, 815, 834, 834], "highest_longitudinal_frequency_at_gamma_cm-1": 886, "frequencies_at_zone_boundary_cm-1": {"q = (0, 0, 3/2)": [-91, 58, 58, 63, 63, 67, 67, 83, 117, 117, 117, 119, 119, 137, 147, 182, 194, 194, 204, 205, 205, 321, 321, 369, 369, 377, 377, 390, 390, 471, 485, 791, 791, 799, 799, 813, 828, 841, 886], "q = (1/2, 0, 1/2)": [32, 62, 72, 79, 85, 89, 99, 109, 121, 122, 128, 140, 150, 153, 167, 175, 185, 197, 210, 215, 228, 308, 317, 362, 375, 382, 394, 400, 402, 427, 466, 792, 800, 806, 808, 822, 824, 830, 872], "q = (0, 1/2, 1)": [51, 53, 73, 81, 87, 91, 94, 96, 117, 132, 134, 139, 151, 156, 175, 176, 178, 193, 203, 204, 238, 314, 343, 362, 369, 369, 386, 392, 412, 423, 470, 793, 799, 804, 812, 820, 830, 843, 860]}, "dispersion_cm-1": {"(ζ, 0, 0)": {"ζ = 0": [-89, 0, 0, 0, 70, 70, 81, 96, 110, 110, 126, 130, 130, 163, 173, 178, 188, 189, 211, 215, 215, 321, 321, 359, 375, 379, 382, 393, 393, 411, 491, 793, 793, 797, 813, 815, 834, 834, 864], "ζ = 3/4*": [-44, 56, 64, 71, 75, 82, 99, 102, 108, 125, 126, 128, 135, 148, 160, 169, 187, 187, 209, 213, 216, 316, 327, 365, 369, 377, 383, 393, 394, 448, 478, 791, 798, 800, 814, 815, 830, 831, 874], "ζ = 1*": [-90, 42, 42, 65, 65, 79, 79, 82, 92, 115, 115, 121, 121, 133, 160, 181, 193, 193, 207, 207, 209, 321, 321, 366, 366, 379, 379, 391, 391, 468, 488, 792, 792, 799, 799, 813, 828, 839, 886], "ζ = 3/2": [51, 53, 73, 81, 87, 91, 94, 96, 117, 132, 134, 139, 151, 156, 175, 176, 178, 193, 203, 204, 238, 314, 343, 362, 369, 369, 386, 392, 412, 423, 470, 793, 799, 804, 812, 820, 830, 843, 860]}, "(ζ, ζ, 0)": {"ζ = 0": [-89, 0, 0, 0, 70, 70, 81, 96, 110, 110, 126, 130, 130, 163, 173, 178, 188, 189, 211, 215, 215, 321, 321, 359, 375, 379, 382, 393, 393, 411, 491, 793, 793, 797, 813, 815, 834, 834, 864], "ζ = 1/3*": [51, 69, 74, 89, 91, 100, 108, 110, 119, 129, 135, 136, 143, 144, 163, 179, 189, 189, 202, 223, 229, 315, 323, 357, 376, 380, 385, 402, 411, 423, 464, 794, 795, 810, 813, 820, 825, 843, 858], "ζ = 1/2": [51, 53, 73, 81, 87, 91, 94, 96, 117, 132, 134, 139, 151, 156, 175, 176, 178, 193, 203, 204, 238, 314, 343, 362, 369, 369, 386, 392, 412, 423, 470, 793, 799, 804, 812, 820, 830, 843, 860]}, "(0, 0, ζ)": {"ζ = 0": [-89, 0, 0, 0, 70, 70, 81, 96, 96, 110, 110, 126, 130, 130, 163, 188, 189, 189, 215, 215, 223, 321, 321, 359, 359, 379, 379, 393, 393, 460, 491, 793, 793, 797, 797, 815, 829, 834, 886], "ζ = 3/4*": [-90, 32, 32, 67, 67, 71, 82, 86, 86, 114, 114, 124, 124, 130, 164, 183, 192, 192, 210, 210, 214, 321, 321, 363, 363, 379, 379, 392, 392, 465, 489, 792, 792, 798, 798, 813, 829, 837, 886], "ζ = 3/2": [-91, 58, 58, 63, 63, 67, 67, 83, 117, 117, 117, 119, 119, 137, 147, 182, 194, 194, 204, 205, 205, 321, 321, 369, 369, 377, 377, 390, 390, 471, 485, 791, 791, 799, 799, 813, 828, 841, 886]}}, "density_of_states": {"bin_width_cm-1": 50, "percent_of_modes": [2, 15, 16, 13, 7, 0, 5, 13, 4, 3, 0, 0, 0, 0, 0, 6, 12, 3], "percent_imaginary": 0.8}, "mean_frequency_cm-1": null, "zero_point_energy_meV_per_atom": null, "vibrational_entropy_J_per_K_mol_atoms": null, "isochoric_heat_capacity_J_per_K_mol_atoms": null}, "structure": {"cell": {"a": 5.638, "c": 20.449}, "sites": [["Ba", "3a", 0, 0, 0], ["Sr", "6c", 0, 0, 0.2048], ["As", "6c", 0, 0, 0.4092], ["O", "6c", 0, 0, 0.3265], ["O", "18h", 0.1629, 0.8371, 0.5625]], "relaxed_in": "r²SCAN", "starting_structure": "a calculated one, made by putting other elements into a structure from the Materials Project or the Crystallography Open Database and relaxing it with the learned potential PET-OMat"}, "ground_state": {"method": "r²SCAN", "program": "our DFT code", "energy_above_hull_meV_per_atom": 10, "magnetic_order": "none"}, "notes_on_the_results": {"notes": ["There are imaginary modes at 2 of the 4 wavevectors that were calculated. The lowest calculated mode is 91i cm⁻¹ at q = (0, 0, 3/2). It has 100% of its kinetic energy on O, and moves the atoms mostly perpendicular to c. O moves furthest. So the crystal would distort at 0 K, unless zero-point motion prevents it. Heat can make such a structure stable, which harmonic phonons can't show.", "The sums over the modes don't count as values, since they need every mode to be real. With every imaginary mode, which is 0.8% of all, taken as a real one of the same size, the sums over the zone give a mean frequency of 337 cm⁻¹, a zero-point energy of 62.8 meV per atom, and at 298 K an entropy of 25.0 and a heat capacity of 19.4 J/(K·mol of atoms). The lowest gap in the spectrum runs from 238 to 308 cm⁻¹."]}, "run_times": {"this_property": ["Our DFT code, r²SCAN single point, 13 runs (13 atoms, 4×4×4 k-mesh): 10 to 20 s each on 4 vCPUs (AMD EPYC), summing to 3.5 min.", "Our DFT code, r²SCAN single point, 32 runs (26 atoms, 32 k-points): 8 to 12 s each on 16 vCPUs (AMD EPYC), summing to 5.5 min.", "Our DFT code, r²SCAN DFPT permittivity and Born charges with their ground state (13 atoms, 4×4×4 k-mesh, further k-points of its own for the field's response): 13 s on 16 vCPUs (AMD EPYC).", "phonopy, phonon spectrum and thermal properties from given force constants (13 atoms): 3 s on 4 vCPUs (AMD EPYC).", "phonopy, phonon density of states from given force constants (13 atoms): 2 s on 4 vCPUs (AMD EPYC).", "phonopy, phonon dispersion from given force constants (13 atoms): 2 s on 4 vCPUs (AMD EPYC).", "Together these used 1.8 vCPU-hours."]}}